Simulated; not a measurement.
{"formula": "Cs2PdBi2", "space_group": "Cmcm", "property": "electric field gradients and quadrupole couplings", "method": {"name": "r²SCAN+rVV10", "program": "dft", "known_error": "In our tests on 74 crystals, 83 quadrupole couplings of various elements lay typically 10% from the measured ones, and within 25% four times in five, though small ones can be far off."}, "notes": ["The gradients are for atoms at rest. Vzz is the tensor's principal value of largest size. A coupling is the size of eQVzz/h, for the isotope's tabulated quadrupole moment Q (Stone, IAEA, INDC(NDS)-0833, 2021, and for Bi arXiv:2503.19488). A site's number counts its element's sites in the structure's order. The gradients are calculated with harder PAW data than usual, which can change the gradients at elements other than Bi by about a tenth.", "Spin–orbit coupling is left out, which can move the gradients at and beside Bi. In our tests it moved some heavy elements' by next to nothing, and Bi's in Bi₂Se₃ by over half."], "caution": "The crystal's structure or ground state is in some doubt; see the notes after the results.", "values": {"sites": {"Cs1": {"Vzz_1e21_V_per_m2": 8.75, "asymmetry": 0.04, "isotope": "133Cs", "quadrupole_coupling_size_MHz": 0.725, "highest_NQR_line_MHz": 0.155}, "Cs2": {"Vzz_1e21_V_per_m2": -0.63, "asymmetry": 0.25, "isotope": "133Cs", "quadrupole_coupling_size_MHz": 0.052, "highest_NQR_line_MHz": 0.011}, "Pd": {"Vzz_1e21_V_per_m2": null}, "Bi": {"Vzz_1e21_V_per_m2": 54.8, "asymmetry": 0.02, "Vzz_axis": "at 70° to its shortest bond (to Pd)", "isotope": "209Bi", "quadrupole_coupling_size_MHz": 559, "highest_NQR_line_MHz": 93.2}}}, "structure": {"cell": {"a": 7.584, "b": 15.172, "c": 6.929}, "sites": [["Cs", "4c", 0, 0.1933, 0.25], ["Cs", "4c", 0, 0.6081, 0.25], ["Pd", "4a", 0, 0, 0], ["Bi", "8g", 0.195, 0.8986, 0.25]], "relaxed_in": "r²SCAN+rVV10", "starting_structure": "a calculated one from the Materials Project"}, "ground_state": {"method": "r²SCAN+rVV10", "program": "dft", "energy_above_hull_meV_per_atom": 0, "magnetic_order": "none"}, "notes_on_the_results": {"notes": ["In 10²¹ V/m², Vzz comes out as −2.94 (asymmetry 0.73) at Pd. That isn't given as a value, since it's what is left of large parts that cancel, on which our codes have disagreed.", "Among the atoms of Bi, Vzz lies along 2 different directions.", "By Löwdin's projections, Bi's p orbital along the axis of Vzz holds 0.97 electrons, and the two across it 1.24 each on average. These counts move charge from anions to cations, so they compare only between sites with like neighbours, and to about 0.03 electron. In our tests such counts followed large changes of a gradient, but not always those of about 10%.", "The remaining notes are on the crystal's structure and ground state.", "Spin–orbit coupling narrows the gap in r²SCAN+rVV10 little, if at all. In our tests on such compounds of Pb, Bi or Po, that gap was typically 20 to 30% narrower than HSE06's, which may itself be too wide."]}, "run_times": {"this_property": ["r²SCAN+rVV10 single point with electric field gradients (10 atoms, 90 k-points, 800 eV cutoff): 65 s on 4 vCPUs (AMD EPYC).", "r²SCAN+rVV10 single point (10 atoms, 90 k-points): 28 s on 4 vCPUs (AMD EPYC).", "Together these used 6.2 vCPU-minutes."]}}